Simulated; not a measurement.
{"formula": "TlS", "space_group": "I4/mcm", "property": "Seebeck coefficient against doping and temperature", "of": {"carriers": "holes"}, "method": {"name": "Boltzmann equation at a constant relaxation time, on r²SCAN's bands with spin–orbit coupling and without rVV10", "program": "The DFT code and BoltzTraP2 26.3.1", "known_error": "In our tests on 18 doped crystals with gaps under 1 eV in r²SCAN, it missed 76 measured coefficients by 24 μV/K in the median, and nine in ten by under 100."}, "notes": ["BoltzTraP2 interpolated the bands from 212 k-points that symmetry leaves distinct, and misses further points near the edges by about 2 meV.", "Each mass is that of one parabolic band with as many holes and the same conductivity or Seebeck coefficient. Those are of the holes alone, and count the undoped crystal's own among them.", "The values without an axis are for grains of all orientations side by side.", "While one sign of carrier conducts, the coefficient depends on how the relaxation time changes with energy, and not on its length. The second set of values has scattering in proportion to the density of states, which in doped crystals missed measurements by more, nearly always falling short, and sometimes had the wrong sign.", "The highest power factor is sought among the dopings of 10¹⁷ to 10²¹ per cm³ that give the coefficient the carriers' own sign, and leave the Fermi level within 0.5 eV of the gap.", "Doping only moves the Fermi level in the static crystal's bands, which is crude at 10²¹ per cm³. Phonon drag and polarons are left out, and whether the crystal can be so doped or so heated isn't calculated.", "The remaining notes are on the crystal's structure and ground state.", "Without spin–orbit coupling, a narrow gap in r²SCAN+rVV10 of a compound of Sb, Te, Hg or Tl can be too wide as well as too narrow."], "caution": "Some of these results are doubtful; see the notes after them.", "structure": {"cell": {"a": 7.761, "c": 6.855}, "sites": [["Tl", "4a", 0, 0, 0.25], ["Tl", "4b", 0, 0.5, 0.25], ["S", "8h", 0.1745, 0.6745, 0]], "relaxed_in": "r²SCAN+rVV10", "starting_structure": "a measured one from the Crystallography Open Database"}, "values": {"net_doping_per_cm3": [1e+18, 1e+19, 1e+20, 1e+21], "seebeck_coefficient_microvolt_per_K": {"300 K": [419, 227, 76, null], "600 K": [471, 313, 135, null], "900 K": [-17, 315, 179, 55]}, "seebeck_coefficient_with_scattering_by_density_of_states_microvolt_per_K": {"300 K": [369, 182, 47, null], "600 K": [438, 262, 91, null], "900 K": [158, 287, 127, -2]}, "seebeck_coefficient_by_axis_microvolt_per_K": {"a": {"300 K": [418, 226, 74, null], "600 K": [480, 310, 132, null], "900 K": [85, 326, 174, 44]}, "c": {"300 K": [426, 235, 84, null], "600 K": [430, 326, 150, null], "900 K": [-243, 274, 200, 82]}}, "conductivity_over_relaxation_time_1e18_per_ohm_m_s": {"300 K": [0.053, 0.52, 4.9, null], "600 K": [0.052, 0.49, 4.6, null], "900 K": [0.21, 0.49, 4.3, 29]}, "conductivity_over_relaxation_time_by_axis_1e18_per_ohm_m_s": {"a": {"300 K": [0.066, 0.66, 6.0, null], "600 K": [0.063, 0.61, 5.6, null], "900 K": [0.21, 0.59, 5.2, 31]}, "c": {"300 K": [0.026, 0.26, 2.6, null], "600 K": [0.028, 0.26, 2.6, null], "900 K": [0.19, 0.3, 2.6, 25]}}, "undoped_seebeck_coefficient_microvolt_per_K": {"300 K": -288, "600 K": -181, "900 K": -138}, "undoped_seebeck_coefficient_with_scattering_by_density_of_states_microvolt_per_K": {"300 K": 58, "600 K": 58, "900 K": 67}, "undoped_seebeck_coefficient_by_axis_microvolt_per_K": {"a": {"300 K": -54, "600 K": -44, "900 K": -33}, "c": {"300 K": -767, "600 K": -451, "900 K": -339}}, "undoped_conductivity_over_relaxation_time_1e18_per_ohm_m_s": {"300 K": 1.8e-05, "600 K": 0.017, "900 K": 0.21}, "undoped_conductivity_over_relaxation_time_by_axis_1e18_per_ohm_m_s": {"a": {"300 K": 1.8e-05, "600 K": 0.017, "900 K": 0.21}, "c": {"300 K": 1.8e-05, "600 K": 0.017, "900 K": 0.22}}, "undoped_carriers_of_each_sign_per_cm3": {"300 K": 130000000000000.0, "600 K": 1.3e+17, "900 K": 1.9e+18}, "fermi_level_below_the_valence_band_top_eV": {"300 K": [-0.06, 0.01, 0.13, null], "600 K": [-0.18, -0.05, 0.11, null], "900 K": [-0.25, -0.13, 0.08, 0.48]}, "conductivity_mass_in_electron_masses": {"300 K": [0.53, 0.54, 0.58, null], "600 K": [0.57, 0.57, 0.61, null], "900 K": [0.61, 0.62, 0.65, 0.97]}, "seebeck_mass_in_electron_masses": {"300 K": [0.56, 0.56, 0.57, null], "600 K": [0.56, 0.57, 0.57, null], "900 K": [0.57, 0.57, 0.58, 0.61]}, "highest_power_factor_over_relaxation_time_1e10_W_per_m_K2_s": {"300 K": 3.3, "600 K": 8.5, "900 K": 14}, "doping_at_that_power_factor_per_cm3": {"300 K": 3e+19, "600 K": 9e+19, "900 K": 2e+20}, "seebeck_coefficient_at_that_power_factor_microvolt_per_K": {"300 K": 137, "600 K": 143, "900 K": 147}, "gap_of_these_bands_eV": 0.6}, "ground_state": {"method": "r²SCAN+rVV10", "program": "dft", "energy_above_hull_meV_per_atom": 0, "magnetic_order": "none"}, "notes_on_the_results": {"notes": ["The undoped crystal's own electrons and holes change the coefficient by 10 μV/K or more up to 10¹⁸ per cm³ at 600 K and up to 10¹⁹ at 900 K, and the second set's often at heavier doping and lower temperature too. Those values, of which some even have their sign reversed, hang on the gap, and on giving electrons and holes the same relaxation time. r²SCAN usually makes a gap too narrow. HSE06 gives these bands a gap of 1.04 eV.", "The bands have a gap of 0.60 eV, against a gap of 0.62 eV without spin–orbit coupling.", "Within 0.3 eV of their top, the valence bands have maxima at the zone-boundary point k = (1, 0, 0) (one valley). Here k is in the reciprocal axes of the conventional cell. Valleys with a barrier of under 15 meV between them count as one.", "The undoped values hang on the gap, and the coefficient above all on the assumption that electrons and holes have the same relaxation time. At 300, 600 and 900 K the two sets disagree even in its sign, so the bands alone don't settle it. At 300 K they hold only for a perfect crystal, since a real one's defects can outnumber so few carriers. At 300 K the coefficient can be tens of μV/K off, since the sums count no state over 18 kT from the Fermi level.", "A null Seebeck coefficient at one doping is where the Fermi level would lie over 0.5 eV beyond the gap, which wasn't calculated."]}, "run_times": {"this_property": ["r²SCAN single point, 2 runs (8 atoms): 4 s (45 k-points) and 7 s (192 k-points) on 4 vCPUs (AMD EPYC).", "r²SCAN single point with band energies, 4 runs (8 atoms, 5×5×5 k-mesh): from 4 s (bands at 12 k-points) to 8 s (bands at 67 k-points) on 4 vCPUs (AMD EPYC), summing to 24 s.", "r²SCAN+SOC single point with band energies, 3 runs (8 atoms, 5×5×5 k-mesh): from 8 s (bands at 27 k-points) to 19 s (bands at 109 k-points) on 16 vCPUs (AMD EPYC), summing to 40 s.", "BoltzTraP2, band interpolation and Boltzmann transport (8 atoms, 4 bands, 212 irreducible k-points): 5 s on 4 vCPUs (AMD EPYC).", "BoltzTraP2, band interpolation and search for valleys (8 atoms, 4 bands, 212 irreducible k-points): 3 s on 4 vCPUs (AMD EPYC).", "Together these used 14 vCPU-minutes."]}}